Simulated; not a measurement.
{"formula": "Sc3TiGa4", "space_group": "Pmma", "property": "Bader charges", "method": {"name": "r²SCAN, with Bader's analysis of the density", "program": "our DFT code", "known_error": "In our tests on over 100 crystals, our DFT code's and VASP's mean charges of an element differed by 0.01 e in the median, and by about 0.3 e at most, in perchlorates, where our DFT code's match a calculation with all the electrons."}, "notes": ["Sites are numbered by element in the order of the structure's list, and are given only where an element's atoms differ by 0.05 e or more.", "A Bader charge is not an oxidation state: in a salt it's usually smaller, and in an alloy it also counts how the atoms share the space.", "Our own script averages the atoms' charges, and gives any maximum of the density on a bond between two like atoms of a non-metal or metalloid to those atoms.", "Electrons between the atoms, as in an electride, count as an atom's unless the density has a maximum there.", "The remaining notes are on the crystal's structure and ground state.", "r²SCAN can give a metal moments that are too large, or that the real one lacks, and can choose the wrong order."], "values": {"mean_charges_e": {"Sc": 1.34, "Ti": 0.93, "Ga": -1.24}, "charges_of_unlike_sites_e": {"Ga1": -1.21, "Ga2": -1.27}, "mean_basin_volumes_Å3": {"Sc": 12.1, "Ti": 13.5, "Ga": 23.4}}, "structure": {"cell": {"a": 9.521, "b": 6.125, "c": 4.907}, "sites": [["Sc", "2a", 0, 0, 0], ["Sc", "2e", 0.25, 0, 0.3905], ["Sc", "2f", 0.25, 0.5, 0.3726], ["Ti", "2b", 0, 0.5, 0], ["Ga", "4h", 0, 0.2616, 0.5], ["Ga", "4k", 0.25, 0.2613, 0.8698]], "relaxed_in": "r²SCAN", "starting_structure": "a calculated one from the Alexandria database"}, "ground_state": {"method": "r²SCAN", "program": "our DFT code", "energy_above_hull_meV_per_atom": 71, "magnetic_order": "ferromagnetic"}, "run_times": {"this_property": ["Our DFT code, r²SCAN single point with Bader charges (16 atoms, 336 k-points, spin-polarised): 47 s on 16 vCPUs (AMD EPYC)."]}}